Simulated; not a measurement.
{"formula": "Sc2Te3", "space_group": "R-3", "property": "dielectric response", "method": {"name": "r²SCAN perturbation theory for the field, and r²SCAN+rVV10 finite displacements for the vibrations, at 0 K", "program": "dft"}, "notes": ["In our tests on crystals that have gaps under 1.5 eV and no Pb or Bi, the electronic permittivity was up to 40% off.", "The indices and the reflectance, at normal incidence, hold well below the gap and above the vibrations, and the polarisability is by Clausius and Mossotti's relation. A single permittivity is a mean over directions, and the single index and the reflectance follow from the mean electronic permittivity. The principal indices are listed lowest first, and the birefringence is their spread.", "Tensors have x along a and y in the plane of a and b, and a Born tensor is that of the atom at its site's listed position, with a row for each direction of the field. An element's sites are numbered in the structure's order.", "The listed frequencies are harmonic, at Γ and transverse, with each degenerate set given once. Stability away from Γ wasn't calculated.", "The remaining notes are on the crystal's structure and ground state.", "The ground state's two gaps alone don't show whether spin–orbit coupling has inverted the bands.", "Without spin–orbit coupling, a narrow gap in r²SCAN+rVV10 of a compound of Sb, Te, Hg or Tl can be too wide as well as too narrow.", "With spin–orbit coupling a gap in r²SCAN+rVV10 is usually too narrow, unless the bands are inverted, so it needn't be nearer the real one than the gap without."], "caution": "Some of these results are doubtful; see the notes after them.", "structure": {"cell": {"a": 7.14, "c": 20.356}, "sites": [["Sc", "3a", 0, 0, 0], ["Sc", "3b", 0, 0, 0.5], ["Sc", "6c", 0, 0, 0.1719], ["Te", "18f", -0.0012, 0.3382, 0.2501]], "relaxed_in": "r²SCAN+rVV10", "starting_structure": "a calculated one from the Open Quantum Materials Database"}, "values": {"static_permittivity": 22.9, "electronic_permittivity": 12.1, "ionic_permittivity": 10.9, "refractive_index": 3.48, "principal_refractive_indices": [3.451, 3.492, 3.492], "birefringence": 0.041, "reflectance_below_the_gap": 0.306, "electronic_polarisability_Å3_per_formula_unit": 28.2, "static_permittivity_tensor": [[23.1, 0, 0], [0, 23.1, 0], [0, 0, 22.6]], "electronic_permittivity_tensor": [[12.2, 0, 0], [0, 12.2, 0], [0, 0, 11.9]], "born_charges_e": [{"site": "Sc1", "mean": 5.06, "tensor": [[3.89, 0.02, 0], [-0.02, 3.89, 0], [0, 0, 7.41]]}, {"site": "Sc2", "mean": 4.15, "tensor": [[4.92, 0.79, 0], [-0.79, 4.92, 0], [0, 0, 2.61]]}, {"site": "Sc3", "mean": 3.58, "tensor": [[4.13, -0.39, 0], [0.39, 4.13, 0], [0, 0, 2.48]]}, {"site": "Te", "mean": -2.73, "tensor": [[-3.18, 0.07, 1.11], [0.08, -2.5, 0.08], [1.19, 0.04, -2.5]]}], "infrared_active_frequencies_cm-1": [76, 81, 94, 117, 170, 174, 187, 192, 219, 281], "permittivity_that_each_adds": [0.01, 0.34, 0.01, 0.44, 3.26, 1.81, 3.54, 1.31, 0.12, 0.0], "other_optical_frequencies_cm-1": [82, 86, 98, 115, 121, 146, 196, 209], "highest_polar_longitudinal_frequency_cm-1": 281}, "ground_state": {"method": "r²SCAN+rVV10", "program": "dft", "energy_above_hull_meV_per_atom": 0, "magnetic_order": "none"}, "notes_on_the_results": {"notes": ["The least direct gap is only 0.60 eV in r²SCAN+rVV10, whose gaps are usually too narrow, so the electronic permittivity and the figures that grow with it may be too large. In our tests r²SCAN's ε∞ was 7% above measurement in GaAs, but 29% in Cu₂O, whose band edge has d states.", "Of the 10.9 that the ions add to the mean permittivity, 3.54 comes from the vibration at 187 cm⁻¹ (kinetic energy 70% Sc and 30% Te), 3.26 from that at 170 cm⁻¹ (85% Sc and 15% Te) and 1.81 from that at 174 cm⁻¹ (78% Sc and 22% Te). The lowest vibration that adds 0.1 or more is at 81 cm⁻¹ (78% Te and 22% Sc), and adds 0.34. The polar vibrations' mean frequency, weighted by what each adds and taken over inverse squares, is 165 cm⁻¹.", "The lowest optical vibration's kinetic energy is 85% Te and 15% Sc, and the highest one's 95% Sc.", "Spin–orbit coupling more than halves the gap in r²SCAN+rVV10, so these values, which leave it out, may be far off.", "The structure's symmetry forbids piezoelectricity."], "on_the_method": {"known_error": "In our tests against measurements, in r²SCAN, electronic permittivities over 5, in transition metals' compounds, were typically 16% too high (12 crystals), and static ones from 20 to 40 were 16% off (20, mostly measured at room temperature)."}}, "run_times": {"this_property": ["r²SCAN+rVV10 finite-difference Γ-point phonons with their ground state (10 atoms, 162 k-points): 1.7 min on 16 vCPUs (AMD EPYC).", "r²SCAN DFPT permittivity and Born charges with their ground state (10 atoms, 162 k-points, further k-points of its own for the field's response): 70 s on 16 vCPUs (AMD EPYC).", "Together these used 46 vCPU-minutes."]}}